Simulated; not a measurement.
{"formula": "Bi2S3", "space_group": "C2/m", "property": "surface energy and band edges", "of": {"face": "(0 0 1)", "terminations": ["S, with Bi at 0.84 Å and Bi at 1.58 Å beneath it as cut", "S, with S at 1.10 Å and Bi at 1.70 Å beneath it as cut"]}, "method": {"name": "r²SCAN+rVV10 on a slab", "program": "dft"}, "notes": ["The slab's two sides differ, so its energy and stress are their means, and any pair of numbers is in the order of the terminations.", "The slab is bare and stoichiometric. A learned potential (PET-OMat) chose its cut.", "The values leave out spin–orbit coupling.", "The remaining notes are on the crystal's structure and ground state.", "The ground state's two gaps alone don't show whether spin–orbit coupling has inverted the bands.", "Without spin–orbit coupling, the gap in r²SCAN+rVV10 of a compound of Pb, Bi or Po can be far wider than the real one, as it is in PbTe and Bi₂Te₃.", "With spin–orbit coupling a gap in r²SCAN+rVV10 is usually too narrow, unless the bands are inverted, so it needn't be nearer the real one than the gap without."], "caution": "Some of these results are doubtful; see the notes after them.", "values": {"mean_surface_energy_J_per_m2": null, "ionisation_energy_eV": null, "electron_affinity_eV": null}, "structure": {"cell": {"a": 17.387, "b": 4.026, "c": 11.217, "beta": 95.25}, "sites": [["Bi", "4i", 0.1507, 0, 0.467], ["Bi", "4i", 0.1637, 0, 0.0784], ["Bi", "4i", 0.4804, 0, 0.202], ["S", "2a", 0, 0, 0], ["S", "4i", 0.0321, 0, 0.6459], ["S", "4i", 0.2947, 0, 0.3913], ["S", "4i", 0.3234, 0, 0.0865], ["S", "4i", 0.3633, 0, 0.7447]], "relaxed_in": "r²SCAN+rVV10", "starting_structure": "a calculated one from the Alexandria database", "slab": {"atoms": 30, "thickness_A": 22.3, "surface_cell": {"a": 4.03, "b": 8.92, "gamma": 103.0}}}, "ground_state": {"method": "r²SCAN+rVV10", "program": "dft", "energy_above_hull_meV_per_atom": 32, "magnetic_order": "none"}, "notes_on_the_results": {"notes": ["As cut, the slab seems to have an electric field inside, from a polar cut or from charge that passes between its sides, and it wasn't relaxed. Another termination of this face needn't have one. Such a field tilts a slab's levels, and makes its energy depend on its thickness. So its figures are unreliable, and none is given as a value.", "The cut breaks 8.6 Bi–S (3.01 to 3.11 Å) bonds per nm², besides 2.9 Bi–S (3.31 Å) contacts, for the two new faces together.", "The remaining notes are on the crystal's structure and ground state.", "The crystal lies 32 meV per atom above another structure of this formula, a measured one (COD 9003474) in space group Pnma."], "on_the_method": {"known_error": "None applies, since it gives no value."}}, "run_times": {"this_property": ["The learned potential PET-OMat, first guess at the structure, which DFT may not use (15 atoms): 9 s on 4 vCPUs (AMD EPYC).", "The learned potential PET-OMat, screening and relaxations of candidate slabs, 3 runs (at most 128 atoms): from 46 s (1 face) to 6.3 min (15 faces) on 16 vCPUs (AMD EPYC), summing to 9.2 min.", "r²SCAN+rVV10 relaxation in a fixed cell, 9 runs (cell with vacuum): from 11 s (15 atoms, 8 k-points, 6 steps) to 49 s (45 atoms, 8 k-points, 7 steps) on 16 vCPUs (AMD EPYC), summing to 4.6 min.", "r²SCAN+rVV10 single point, 16 runs: from 11 s (15 atoms, 28 k-points, cell with vacuum) to 2.2 min (30 atoms, 98 k-points, cell with vacuum) on 16 vCPUs (AMD EPYC), summing to 6.9 min.", "r²SCAN+rVV10 single point, 6 runs: from 15 s (15 atoms, 30 k-points) to 33 s (30 atoms, 6 k-points, cell with vacuum) on 4 vCPUs (AMD EPYC), summing to 2.4 min.", "r²SCAN+rVV10 single point with band energies, 5 runs: from 8 s (15 atoms, 60 k-points, bands at 1 k-point) to 58 s (30 atoms, 28 k-points, bands at 35 k-points, cell with vacuum) on 16 vCPUs (AMD EPYC), summing to 3.4 min.", "r²SCAN+rVV10 single point with band energies (15 atoms, 25 k-points, bands at 1 k-point): 22 s on 4 vCPUs (AMD EPYC).", "HSE06 single point with band energies (15 atoms, 60 k-points, bands at 3 k-points): 34 s on 32 vCPUs (AMD EPYC).", "HSE06 single point, 3 runs (cell with vacuum): from 42 s (15 atoms, 8 k-points) to 57 s (30 atoms, 6 k-points) on 16 vCPUs (AMD EPYC), summing to 2.5 min.", "Together these used 7.6 vCPU-hours.", "These runs were for 6 cuts of its faces together."]}}